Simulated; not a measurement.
{"series": "Permittivity and gap: perovskite CaTiO₃ with 4 M for Ca and 4 Al for Ti in 8 formula units, with its cations in a quasi-random order, stress-free", "what_changes": "M", "about": "These values are gathered from the members' own records, and the series may have further members that aren't given here. A pair of members is compared in the methods that have both. The methods disagree on it if two put it in opposite orders, each by more than any stated margin, and it's otherwise too close to tell if one is within that margin. Signs are counted likewise. A percentage is null where the mean size is within the margin. Agreement between methods doesn't show that they're right.", "quantities": [{"quantity": "1000 over the mean static permittivity", "methods_and_checks": ["DFT in VASP at 0 K, in small ordered cells, from structures that the learned potential PET-MAD proposed. Each functional has its own relaxations. A ferroelectric cell's permittivity is that of one frozen domain. So a dopant or strain that makes it more polar can lower it here, and yet raise it at room temperature, by bringing the Curie point nearer. No such permittivity has a check against measurements. Of the checks against measurements that bear on such cells, r²SCAN+rVV10 passed 2 and missed 3, as the members' records say. It missed the check of changes with doping and alloying. A doped cell is one arrangement in one shape of cell, either of which can decide the sign of a change. Undoped CaTiO₃'s permittivity in r²SCAN+rVV10 is about 290 to 590 along its axes, against a measured 170 at room temperature (quoted by Železný and others)."], "members": [{"member": "La", "note": "As the cell repeats, its added La and Al atoms form an endless network of sites under 4 Å apart. By formal charges, its ions' shifts give a polarisation in µC/cm² of 0.8 in r²SCAN+rVV10, 1.1 in PBEsol and 0.8 in the LDA. Its own record lists a doubt.", "r²SCAN+rVV10": 22.6, "PBEsol": 20.9, "LDA": 24.2}, {"member": "Nd", "note": "As the cell repeats, its added Nd and Al atoms form an endless network of sites under 4 Å apart. By formal charges, its ions' shifts give a polarisation in µC/cm² of 2 in r²SCAN+rVV10, 2.2 in PBEsol and 2 in the LDA. Its own record lists a doubt.", "r²SCAN+rVV10": 26.0, "PBEsol": 24.2, "LDA": 28.0}, {"member": "Y", "note": "As the cell repeats, its added Y and Al atoms form an endless network of sites under 4 Å apart. By formal charges, its ions' shifts give a polarisation in µC/cm² of 1.3 in r²SCAN+rVV10, 1.3 in PBEsol and 1.2 in the LDA. Its own record lists a doubt.", "r²SCAN+rVV10": 29.7, "PBEsol": 27.4, "LDA": 32.0}], "agreement": {"margin": 0.4, "all methods": {"on_each_member's_sign": {"agree": 3, "disagree": 0}, "on_each_pair's_order": {"agree": 3, "disagree": 0}}, "PBEsol against r²SCAN+rVV10": {"on_each_member's_sign": {"agree": 3, "disagree": 0}, "on_each_pair's_order": {"agree": 3, "disagree": 0}, "mean_difference": -1.93, "mean_absolute_difference_as_percent_of_the_mean_size": 7.4, "mean_absolute_difference_in_changes_between_members_as_percent_of_their_mean_size": 8.5}, "LDA against r²SCAN+rVV10": {"on_each_member's_sign": {"agree": 3, "disagree": 0}, "on_each_pair's_order": {"agree": 3, "disagree": 0}, "mean_difference": 1.97, "mean_absolute_difference_as_percent_of_the_mean_size": 7.5, "mean_absolute_difference_in_changes_between_members_as_percent_of_their_mean_size": 9.9}}}, {"quantity": "the permittivity between fields of ±1 MV/cm along the most polarisable axis", "methods_and_checks": ["DFT in VASP at 0 K, in small ordered cells, from structures that the learned potential PET-MAD proposed. Each functional has its own relaxations. Of the checks against measurements that bear on such cells, r²SCAN+rVV10 passed none and missed 1, as the members' records say. A doped cell is one arrangement in one shape of cell, either of which can decide the sign of a change."], "members": [{"member": "La", "note": "As the cell repeats, its added La and Al atoms form an endless network of sites under 4 Å apart. Its own record lists a doubt.", "r²SCAN+rVV10": 47.0, "PBEsol": 50.4, "LDA": 43.9}, {"member": "Nd", "note": "As the cell repeats, its added Nd and Al atoms form an endless network of sites under 4 Å apart. Its own record lists a doubt.", "r²SCAN+rVV10": 40.4, "PBEsol": 43.8, "LDA": 37.2}, {"member": "Y", "note": "As the cell repeats, its added Y and Al atoms form an endless network of sites under 4 Å apart. Its own record lists a doubt.", "r²SCAN+rVV10": 35.8, "PBEsol": 38.8, "LDA": 32.6}], "agreement": {"margin": 1.3, "all methods": {"on_each_member's_sign": {"agree": 3, "disagree": 0}, "on_each_pair's_order": {"agree": 3, "disagree": 0}}, "PBEsol against r²SCAN+rVV10": {"on_each_member's_sign": {"agree": 3, "disagree": 0}, "on_each_pair's_order": {"agree": 3, "disagree": 0}, "mean_difference": 3.27, "mean_absolute_difference_as_percent_of_the_mean_size": 8.0, "mean_absolute_difference_in_changes_between_members_as_percent_of_their_mean_size": 3.6}, "LDA against r²SCAN+rVV10": {"on_each_member's_sign": {"agree": 3, "disagree": 0}, "on_each_pair's_order": {"agree": 3, "disagree": 0}, "mean_difference": -3.17, "mean_absolute_difference_as_percent_of_the_mean_size": 7.7, "mean_absolute_difference_in_changes_between_members_as_percent_of_their_mean_size": 0.9}}}, {"quantity": "the gap, in eV", "methods_and_checks": ["DFT in VASP at 0 K, in small ordered cells, from structures that the learned potential PET-MAD proposed. Each functional has its own relaxations, but for the hybrids and any G₀W₀, which are on the r²SCAN+rVV10 structures. Of the checks against measurements that bear on such cells, HSE06 passed 1 and missed none, as the members' records say. A doped cell is one arrangement in one shape of cell, either of which can decide the sign of a change."], "members": [{"member": "La", "note": "As the cell repeats, its added La and Al atoms form an endless network of sites under 4 Å apart. Its own record lists a doubt.", "r²SCAN+rVV10": 2.82, "PBEsol": 2.49, "LDA": 2.5, "HSE06": 4.0, "dielectric-dependent hybrid": 4.19}, {"member": "Nd", "note": "As the cell repeats, its added Nd and Al atoms form an endless network of sites under 4 Å apart. Its own record lists a doubt.", "r²SCAN+rVV10": 2.92, "PBEsol": 2.59, "LDA": 2.61, "HSE06": 4.11, "dielectric-dependent hybrid": 4.32}, {"member": "Y", "note": "As the cell repeats, its added Y and Al atoms form an endless network of sites under 4 Å apart. Its own record lists a doubt.", "r²SCAN+rVV10": 3.13, "PBEsol": 2.79, "LDA": 2.8, "HSE06": 4.36, "dielectric-dependent hybrid": 4.63}], "agreement": {"margin": 0.02, "all methods": {"on_each_member's_sign": {"agree": 3, "disagree": 0}, "on_each_pair's_order": {"agree": 3, "disagree": 0}}, "PBEsol against r²SCAN+rVV10": {"on_each_member's_sign": {"agree": 3, "disagree": 0}, "on_each_pair's_order": {"agree": 3, "disagree": 0}, "mean_difference": -0.333, "mean_absolute_difference_as_percent_of_the_mean_size": 11.3, "mean_absolute_difference_in_changes_between_members_as_percent_of_their_mean_size": 3.2}, "LDA against r²SCAN+rVV10": {"on_each_member's_sign": {"agree": 3, "disagree": 0}, "on_each_pair's_order": {"agree": 3, "disagree": 0}, "mean_difference": -0.32, "mean_absolute_difference_as_percent_of_the_mean_size": 10.8, "mean_absolute_difference_in_changes_between_members_as_percent_of_their_mean_size": 6.5}, "HSE06 against r²SCAN+rVV10": {"on_each_member's_sign": {"agree": 3, "disagree": 0}, "on_each_pair's_order": {"agree": 3, "disagree": 0}, "mean_difference": 1.2, "mean_absolute_difference_as_percent_of_the_mean_size": 40.6, "mean_absolute_difference_in_changes_between_members_as_percent_of_their_mean_size": 16.1}, "dielectric-dependent hybrid against r²SCAN+rVV10": {"on_each_member's_sign": {"agree": 3, "disagree": 0}, "on_each_pair's_order": {"agree": 3, "disagree": 0}, "mean_difference": 1.42, "mean_absolute_difference_as_percent_of_the_mean_size": 48.1, "mean_absolute_difference_in_changes_between_members_as_percent_of_their_mean_size": 41.9}}}]}